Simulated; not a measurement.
{"formula": "RbMnF4·H2O", "space_group": "C2/c", "property": "orbital make-up of the electronic states", "method": {"name": "r²SCAN+U (U = 1.7 eV on Mn), with Löwdin's projections of the states", "program": "our DFT code", "known_error": "In our tests on eleven compounds of Cr to Ni, VASP's U, which acts on other orbitals than our DFT code's, gave the d states 1 to 9 points more of the valence edge, in one made the lowest empty state another band's, and moved the d states' centre up by up to 0.4 eV and the anion's p down by up to 0.6 in the five where those were compared, while another choice of orbitals often changes a share by 10 to 60% of itself."}, "notes": ["Our DFT code projects the states on free atoms' orbitals, made orthogonal by Löwdin's method, and our own script averages over energy, so counts and shares are approximate.", "A shell's centre is the mean energy of the middle 80% of its filled states, over all its element's atoms, and its marks are the means around their 10% and 90% points. Its count includes its share of the bonds, so a formally empty shell has one too.", "What a shell has below the lowest energy that is counted, as in the 2s bands of N, O and F, is left out, so its count can be short.", "Energies are from the valence-band top, and states are counted down to −12 eV, or −17 for Rb 4p. A shell may have gaps between its marks, so its centre is a mean and needn't be a level. Weight in a distant band can pull a mark far out, and the centre too.", "The U lowers the filled states of the shell that it acts on and raises the empty ones, so these figures depend on its size.", "The shares of the highest filled and the lowest empty state are means over any states that are degenerate with them. Those within 0.3 eV can differ, since a flatter band nearby can outweigh that state.", "The rest of the states lies in shells that aren't named, such as most elements' outer s, or in no orbital, as between the atoms. Most metals' empty p shells aren't projected on, so their neighbours' counts and shares take in part of that weight.", "These states are calculated without spin–orbit coupling, which would split Rb 4p.", "The remaining notes are on the crystal's structure and ground state.", "In our tests on five chlorides and bromides, the gap in r²SCAN with a U was up to 1.5 eV too narrow. We have tested no fluoride, whose gap may be several eV too narrow.", "r²SCAN+U can choose the wrong magnetic order, or give one to a crystal that really has none."], "caution": "The crystal's structure or ground state is in some doubt; see the notes after the results.", "structure": {"cell": {"a": 13.771, "b": 6.502, "c": 10.484, "beta": 103.27}, "sites": [["Rb", "8f", 0.0787, 0.2409, 0.4355], ["Mn", "4c", 0.25, 0.25, 0], ["Mn", "4e", 0, 0.7459, 0.25], ["O", "8f", 0.2365, 0.3232, 0.198], ["H", "8f", 0.1819, 0.4174, 0.2008], ["H", "8f", 0.2039, 0.1127, 0.7486], ["F", "8f", 0.0701, 0.4578, 0.6853], ["F", "8f", 0.073, 0.0518, 0.6899], ["F", "8f", 0.1046, 0.2457, 0.9383], ["F", "8f", 0.2503, 0.0216, 0.5381]], "relaxed_in": "r²SCAN+U (U = 1.7 eV on Mn)", "starting_structure": "a calculated one from the Materials Project"}, "values": {"filled_shells": {"Rb 4p": {"electrons_per_atom": 6.0, "centre_eV": -8.67, "lower_mark_eV": -8.8, "upper_mark_eV": -8.4}, "Mn 3d": {"electrons_per_atom": 4.8, "centre_eV": -3.57, "lower_mark_eV": -5.6, "upper_mark_eV": -0.9}, "O 2p": {"electrons_per_atom": 5.0, "centre_eV": -4.32, "lower_mark_eV": -7.8, "upper_mark_eV": -1.8}, "H 1s": {"electrons_per_atom": 0.3, "centre_eV": -7.37, "lower_mark_eV": -7.8, "upper_mark_eV": -4.7}, "F 2p": {"electrons_per_atom": 5.7, "centre_eV": -3.58, "lower_mark_eV": -5.3, "upper_mark_eV": -2.2}}, "shares_within_0.3_eV_of_the_valence_band_top_percent": {"Mn 3d": 49, "O 2p": 30, "F 2p": 17, "the rest": 4}, "shares_within_0.3_eV_of_the_conduction_band_bottom_percent": {"Mn 3d": 63, "F 2p": 30, "O 2p": 2, "the rest": 4}, "shares_of_the_highest_filled_state_percent": {"Mn 3d": 49, "O 2p": 30, "F 2p": 18, "the rest": 3}, "shares_of_the_lowest_empty_state_percent": {"Mn 3d": 66, "F 2p": 25, "O 2p": 2, "the rest": 6}}, "ground_state": {"method": "r²SCAN+U", "program": "our DFT code", "energy_above_hull_meV_per_atom": 0, "magnetic_order": "ferrimagnetic"}, "notes_on_the_results": {"notes": ["The highest energy at which Rb 4p holds most of the states is −8.51 eV, and the next band begins 0.60 eV above that.", "The remaining notes are on the crystal's structure and ground state.", "Its opposed Mn moments are equal, as in an antiferromagnet, and it counts as ferrimagnetic only because no symmetry relates their sites.", "The electrons with a U may settle in several states, and this is the lowest that a search found in this cell."]}, "run_times": {"this_property": ["Our DFT code, r²SCAN+U single point with density of states (36 atoms, 75 k-points, 600-point k-mesh for the density of states, spin-polarised): 11 min on 16 vCPUs (AMD EPYC)."]}}